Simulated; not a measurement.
{"formula": "NaAc2US6", "space_group": "R3", "property": "Bader charges", "method": {"name": "r²SCAN+rVV10, with Bader's analysis of the density", "program": "our DFT code", "known_error": "In our tests on over 100 crystals, our DFT code's and VASP's mean charges of an element differed by 0.01 e in the median, and by about 0.3 e at most, in perchlorates, where our DFT code's match a calculation with all the electrons."}, "notes": ["A Bader charge is not an oxidation state: in a salt it's usually smaller, and in an alloy it also counts how the atoms share the space.", "Our own script averages the atoms' charges, and gives any maximum of the density on a bond between two like atoms of a non-metal or metalloid to those atoms.", "The values leave out spin–orbit coupling.", "The remaining notes are on the crystal's structure and ground state.", "A partly filled 5f shell has several states in r²SCAN, and a calculation can end in one that is up to 0.1 eV per atom above the lowest, with another gap and another ranking of the magnetic orders.", "The ground state's moments on uranium are the spins alone, without the orbital moments that spin–orbit coupling brings. The real moments on uranium, and their order, may be quite different, or they may vanish.", "r²SCAN puts the filled 5f levels of uranium too high and the empty ones too low, so the real gap may be much wider than r²SCAN's.", "With spin–orbit coupling a gap in r²SCAN+rVV10 is usually too narrow, so it needn't be nearer the real one than the gap without.", "r²SCAN+rVV10 can choose the wrong magnetic order, or give one to a crystal that really has none."], "values": {"mean_charges_e": {"Na": 0.85, "Ac": 2.13, "U": 2.18, "S": -1.21}, "mean_basin_volumes_Å3": {"Na": 8.6, "Ac": 26.5, "U": 18.0, "S": 31.8}}, "structure": {"cell": {"a": 7.271, "c": 17.701}, "sites": [["Na", "3a", 0, 0, 0], ["Ac", "3a", 0, 0, 0.221], ["Ac", "3a", 0, 0, 0.7297], ["U", "3a", 0, 0, 0.5079], ["S", "9b", 0.0393, 0.7397, 0.5986], ["S", "9b", 0.0637, 0.33, 0.0993]], "relaxed_in": "r²SCAN+rVV10", "starting_structure": "a calculated one from the Alexandria database"}, "ground_state": {"method": "r²SCAN+rVV10", "program": "our DFT code", "energy_above_hull_meV_per_atom": 90, "magnetic_order": "antiferromagnetic"}, "notes_on_the_results": {"notes": ["The remaining notes are on the crystal's structure and ground state.", "The spins lie 7.2 Å or more apart and hardly couple, so they would be paramagnetic at all but the lowest temperatures."]}, "run_times": {"this_property": ["Our DFT code, r²SCAN+rVV10 single point with Bader charges (20 atoms, 81 k-points, spin-polarised): 1.7 min on 16 vCPUs (Intel Xeon)."]}}